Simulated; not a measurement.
{"formula": "La5BiS4", "space_group": "I4/mmm", "property": "relaxed structure and formation energy", "method": {"name": "r²SCAN+rVV10", "program": "dft"}, "notes": ["The values with spin–orbit coupling rest on a further run, with no atom moved. All the others leave it out.", "The hull is built from a list of measured and predicted phases of these elements, in the same method. Most of those were relaxed by a learned potential and then loosely by DFT, which in a few left the potential's cell as it was.", "Without spin–orbit coupling, which lowers free atoms of Tl, Pb, Bi and Po, the cohesive energy is too high.", "The states at the Fermi level are averaged over about 0.1 eV.", "A label such as La1 counts that element's sites, in the structure's order.", "The formation energy is relative to double hcp La, rhombohedral Bi and orthorhombic S₈.", "Our list of phases has no other structure of this formula, so none was compared."], "values": {"formation_energy_eV_per_atom": -2.132, "energy_above_hull_meV_per_atom": 102, "cohesive_energy_eV_per_atom": 5.73, "band_gap_eV": 0.0, "states_at_fermi_level_per_eV_per_atom": 0.48, "unenhanced_sommerfeld_coefficient_mJ_per_K2_per_mol_of_atoms": 1.14, "density_g_per_cm3": 6.2, "volume_Å3_per_atom": 27.64, "magnetic_order": "none", "formation_energy_with_spin_orbit_eV_per_atom": -2.132, "band_gap_with_spin_orbit_eV": 0.0, "states_at_fermi_level_with_spin_orbit_per_eV_per_atom": 0.49, "dimensions_of_bonding": 3, "is_polar": false, "nearest_neighbours_Å": {"La–S": 2.88, "La–Bi": 3.03}, "neighbours": {"La1": "4 Bi at 3.03 Å and 2 S at 3.09 Å", "La2": "6 S (1 at 2.90, 1 at 2.97 and 4 at 3.03 Å) [LaS₆ octahedron]", "La3": "5 S (1 at 2.88 and 4 at 3.03 Å) and 1 Bi at 3.21 Å", "Bi": "6 La (4 at 3.03 and 2 at 3.21 Å) [octahedron]", "S1": "6 La (1 at 2.97, 4 at 3.03 and 1 at 3.09 Å)", "S2": "6 La (1 at 2.88, 1 at 2.90 and 4 at 3.03 Å)"}, "lowest_mixture_of_other_formulas": [{"formula": "LaS", "space_group": "Fm-3m", "share_of_atoms": 0.8, "formation_energy_eV_per_atom": -2.466, "structure_is_from": "the Materials Project"}, {"formula": "LaBi", "space_group": "Fm-3m", "share_of_atoms": 0.2, "formation_energy_eV_per_atom": -1.305, "structure_is_from": "the Materials Project"}], "energy_above_that_mixture_meV_per_atom": 102}, "structure": {"cell": {"a": 4.285, "c": 30.105}, "sites": [["La", "2a", 0, 0, 0], ["La", "4e", 0, 0, 0.2013], ["La", "4e", 0, 0, 0.3934], ["Bi", "2b", 0, 0, 0.5], ["S", "4e", 0, 0, 0.1026], ["S", "4e", 0, 0, 0.2977]], "relaxed_in": "r²SCAN+rVV10", "before_relaxation": {"source": "a guess, made by putting other elements into a known structure and scaling its cell", "space_group": "I4/mmm", "cell": {"a": 4.259, "c": 30.097}, "sites": [["La", "2a", 0, 0, 0], ["La", "4e", 0, 0, 0.2011], ["La", "4e", 0, 0, 0.3985], ["Bi", "2b", 0, 0, 0.5], ["S", "4e", 0, 0, 0.1012], ["S", "4e", 0, 0, 0.2996]]}}, "notes_on_the_results": {"notes": ["DFT reaches this structure both by itself and after a learned potential has taken the relaxation's first steps. No distortion of lower symmetry was looked for, except any that an order of spins or orbitals brings, so the crystal may be unstable against one.", "Through its 2 S, La1 shares corners with 10 La (La–S–La 92 to 180°). Through its 6 S, La2 shares edges with 12 La, and corners with 6 La (La–S–La 179 to 180°). Through its 5 S, La3 shares edges with 8 La, and corners with 9 La (La–S–La 92 to 180°). That count leaves out Bi.", "No lower state came from starting with parallel or opposed spins."], "on_the_method": {"known_error": "On compounds with a large volume per atom in our tests, it missed measured formation enthalpies by 0.06 eV per atom and volumes by 1.7% on average. Its competing phases and elements may have used any of our builds. Put on one zero, their energies agreed within 0.13 meV per atom in nine of ten, but about one magnetic run in fifty ended in another state."}}, "run_times": {"relaxation_and_ground_state": ["The learned potential PET-MAD, first guess at the structure, which DFT may not use (10 atoms): 11 s on 4 vCPUs (AMD EPYC).", "r²SCAN+rVV10 single point, 10 runs (10 atoms): from 10 s (128 k-points, light settings) to 27 s (128 k-points, spin-polarised, light settings) on 4 vCPUs (AMD EPYC), summing to 3.2 min.", "r²SCAN+rVV10 single point, 2 runs (20 atoms, 64 k-points, spin-polarised, light settings): 10 to 13 s each on 16 vCPUs (AMD EPYC).", "r²SCAN+rVV10 relaxation, 2 runs (10 atoms): 9 s (144 k-points, 5 steps) and 12 s (324 k-points, 4 steps) on 16 vCPUs (AMD EPYC).", "r²SCAN+rVV10 relaxation (10 atoms, 81 k-points, 5 steps): 12 s on 4 vCPUs (AMD EPYC).", "r²SCAN+rVV10 single point with band energies (10 atoms, 243 k-points, bands at 91 k-points): 10 s on 16 vCPUs (AMD EPYC).", "r²SCAN+rVV10 single point with density of states (10 atoms, 81 k-points, 648-point k-mesh for the density of states): 14 s on 16 vCPUs (AMD EPYC).", "r²SCAN+rVV10+SOC single point with density of states (10 atoms, 81 k-points, 648-point k-mesh for the density of states): 23 s on 16 vCPUs (AMD EPYC).", "Together these used 39 vCPU-minutes."]}}